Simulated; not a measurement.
{"formula": "Mg5Pd6Sb", "space_group": "Cmmm", "property": "orbital make-up of the electronic states", "method": {"name": "r²SCAN, with Löwdin's projections of the states", "program": "our DFT code", "known_error": "In our tests on 61 crystals, our DFT code and VASP agreed within 0.05 eV on a centre and 1 point on a share nine times in ten, but another choice of orbitals often changes a share by 10 to 60% of itself, and typically moves a centre by 0.1 eV, or by 0.3 for an early metal's d and 0.7 for a metal's p."}, "notes": ["Our DFT code projects the states on free atoms' orbitals, made orthogonal by Löwdin's method, and our own script averages over energy, so counts and shares are approximate.", "A shell's centre is the mean energy of the middle 80% of its filled states, over all its element's atoms, and its marks are the means around their 10% and 90% points. Its count includes its share of the bonds, so a formally empty shell has one too.", "Energies are from the Fermi level, and states are counted down to −12 eV, or −17 for Sb 5s and Sb 5p. A shell may have gaps between its marks, so its centre is a mean and needn't be a level. Weight in a distant band can pull a mark far out, and the centre too.", "Densities of states are of both spins, and are converged to about 5%, except beside narrow peaks and in dips. Those at the Fermi level are averaged over about 0.1 eV, so beside a steep edge they take in its tail.", "These states are calculated without spin–orbit coupling, which would split Sb 5p."], "caution": "Some of these results are doubtful; see the notes after them.", "structure": {"cell": {"a": 4.529, "b": 13.622, "c": 6.287}, "sites": [["Mg", "2a", 0, 0, 0], ["Mg", "4i", 0, 0.3319, 0], ["Mg", "4j", 0, 0.3305, 0.5], ["Pd", "4l", 0, 0.5, 0.2471], ["Pd", "8n", 0, 0.1667, 0.2508], ["Sb", "2d", 0, 0, 0.5]], "relaxed_in": "r²SCAN", "starting_structure": "a calculated one from the Alexandria database"}, "values": {"filled_shells": {"Pd 4d": {"electrons_per_atom": 9.6, "centre_eV": -3.28, "lower_mark_eV": -4.6, "upper_mark_eV": -2.1}, "Sb 5s": {"electrons_per_atom": 1.6, "centre_eV": -10.32, "lower_mark_eV": -11.4, "upper_mark_eV": -2.8}, "Sb 5p": {"electrons_per_atom": 3.8, "centre_eV": -4.28, "lower_mark_eV": -6.5, "upper_mark_eV": -0.6}}, "states_at_the_fermi_level_per_eV_per_atom": 0.36, "mean_states_per_eV_per_atom_in_ranges_from_the_fermi_level": {"−1.5 to 0 eV": 0.32, "−0.3 to 0 eV": 0.38, "0 to 0.3 eV": 0.35, "0 to 1.5 eV": 0.28}, "shares_at_the_fermi_level_percent": {"Pd 4d": 30, "Sb 5p": 13, "Sb 5s": 2, "the rest": 55}, "states_at_the_fermi_level_per_eV_per_atom_of_its_element": {"Pd 4d": 0.22, "Sb 5s": 0.088, "Sb 5p": 0.57}}, "ground_state": {"method": "r²SCAN", "program": "our DFT code", "energy_above_hull_meV_per_atom": 7, "magnetic_order": "none"}, "notes_on_the_results": {"notes": ["Within 1.5 eV of the Fermi level the density of states, per eV and atom and averaged over about 0.1 eV, is highest (0.42) at −0.40 eV. Within 1.5 eV of the Fermi level it is lowest (0.19) at −1.10 eV.", "The rest of the states lies in shells that aren't named, such as most elements' outer s, or in no orbital, as between the atoms. At the Fermi level it is so large that the named shells are a poor description. Most metals' empty p shells aren't projected on, so their neighbours' counts and shares take in part of that weight.", "The remaining notes are on the crystal's structure and ground state.", "The crystal's relaxation began in space group P2/m with 12 atoms in the primitive cell, and ended within 0.03 Å of the higher symmetry of space group Cmmm."]}, "run_times": {"this_property": ["Our DFT code, r²SCAN single point with density of states (12 atoms, 240 k-points, 1,650-point k-mesh for the density of states): 49 s on 16 vCPUs (AMD EPYC)."]}}